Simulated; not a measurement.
{"formula": "C6H18Cl4N2Pd", "space_group": "P-1", "property": "Bader charges", "method": {"name": "r²SCAN+rVV10, with Bader's analysis of the density", "program": "our DFT code", "known_error": "In our tests on over 100 crystals, our DFT code's and VASP's mean charges of an element differed by 0.01 e in the median, and by about 0.3 e at most, in perchlorates, where our DFT code's match a calculation with all the electrons."}, "notes": ["Sites are numbered by element in the order of the structure's list, and are given only where an element's atoms differ by 0.05 e or more.", "A Bader charge is not an oxidation state: in a salt it's usually smaller, and in an alloy it also counts how the atoms share the space.", "Our own script averages the atoms' charges, and gives any maximum of the density on a bond between two like atoms of a non-metal or metalloid to those atoms."], "caution": "The crystal's structure or ground state is in some doubt; see the notes after the results.", "values": {"mean_charges_e": {"N": -1.12, "H": 0.18, "Pd": 0.68, "C": 0.11, "Cl": -0.57}, "charges_of_unlike_sites_e": {"H1": 0.49, "H2": 0.48, "H3": 0.07, "H4": 0.01, "H5": 0.06, "H6": 0.48, "H7": 0.01, "H8": -0.01, "H9": 0.02, "H10": -0.02, "H11": 0.07, "H12": 0.0, "H13": 0.48, "H14": 0.48, "H15": 0.48, "H16": 0.04, "H17": 0.05, "H18": 0.01, "C1": 0.28, "C2": 0.02, "C3": 0.02, "C4": 0.03, "C5": 0.29, "C6": 0.02}, "mean_basin_volumes_Å3": {"N": 12.3, "H": 5.4, "Pd": 16.9, "C": 8.2, "Cl": 28.6}}, "structure": {"cell": {"a": 7.028, "b": 8.045, "c": 11.647, "alpha": 69.62, "beta": 86.24, "gamma": 89.11}, "sites": [["N", "2i", 0.0161, 0.5512, 0.8102], ["N", "2i", 0.4818, 0.8682, 0.1676], ["H", "2i", 0.0619, 0.415, 0.1229], ["H", "2i", 0.0424, 0.5627, 0.1943], ["H", "2i", 0.1026, 0.8072, 0.7038], ["H", "2i", 0.1191, 0.557, 0.3784], ["H", "2i", 0.1301, 0.2513, 0.3196], ["H", "2i", 0.1527, 0.5211, 0.8371], ["H", "2i", 0.1381, 0.7691, 0.5081], ["H", "2i", 0.1587, 0.3658, 0.505], ["H", "2i", 0.2252, 0.5721, 0.6115], ["H", "2i", 0.3074, 0.0694, 0.5321], ["H", "2i", 0.3287, 0.2143, 0.694], ["H", "2i", 0.313, 0.9847, 0.3454], ["H", "2i", 0.3392, 0.8953, 0.156], ["H", "2i", 0.4378, 0.0207, 0.8829], ["H", "2i", 0.4844, 0.2332, 0.8645], ["H", "2i", 0.4372, 0.6962, 0.3488], ["H", "2i", 0.4694, 0.9094, 0.7183], ["H", "2i", 0.4908, 0.7987, 0.5352], ["Pd", "1a", 0, 0, 0], ["Pd", "1e", 0.5, 0.5, 0], ["C", "2i", 0.017, 0.7035, 0.6913], ["C", "2i", 0.0472, 0.4556, 0.4576], ["C", "2i", 0.0949, 0.6489, 0.585], ["C", "2i", 0.4641, 0.069, 0.5271], ["C", "2i", 0.4801, 0.1835, 0.7005], ["C", "2i", 0.4679, 0.9664, 0.3454], ["Cl", "2i", 0.0213, 0.8529, 0.2104], ["Cl", "2i", 0.2208, 0.8055, 0.9596], ["Cl", "2i", 0.2699, 0.2807, 0.0335], ["Cl", "2i", 0.4922, 0.4514, 0.2101]], "relaxed_in": "r²SCAN+rVV10", "starting_structure": "a measured one from the Crystallography Open Database"}, "ground_state": {"method": "r²SCAN+rVV10", "program": "our DFT code", "energy_above_hull_meV_per_atom": 46, "magnetic_order": "none"}, "notes_on_the_results": {"notes": ["The remaining notes are on the crystal's structure and ground state.", "Its volume ends 5% smaller than in the measured structure from which it began. The calculation leaves out thermal and zero-point expansion.", "In our tests on crystals of molecules, so narrow a gap in r²SCAN+rVV10 was typically 25 to 40% narrower than HSE06's."]}, "run_times": {"this_property": ["Our DFT code, r²SCAN+rVV10 single point with Bader charges (62 atoms, 72 k-points): 53 s on 16 vCPUs (Intel Xeon)."]}}